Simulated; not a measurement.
{"formula": "CsCrH3", "space_group": "P6_3/mmc", "property": "band gap", "method": {"name": "HSE06, without phonons or spin–orbit coupling", "program": "dft", "known_error": "In our tests HSE06 closed several narrow gaps, of up to 0.3 eV, and an optical one of 0.75 eV. A zero can also be false where the real crystal has a lower symmetry."}, "notes": ["The run keeps the crystal's symmetry, so it could miss a gap that needs orbitals or charges to order.", "The remaining notes are on the crystal's structure and ground state.", "A non-collinear magnetic order, of which none was calculated, may be lower.", "r²SCAN can give a metal moments that are too large, or that the real one lacks, and can choose the wrong order.", "r²SCAN puts the magnetic metals Cr, Fe and Co too low in energy beside many of their compounds, so this crystal's energy above the hull may be too high."], "caution": "The crystal's structure or ground state is in some doubt; see the notes after the results.", "values": {"band_gap_eV": 0.0}, "structure": {"cell": {"a": 6.326, "c": 5.309}, "sites": [["Cs", "2c", "1/3", "2/3", 0.25], ["Cr", "2a", 0, 0, 0], ["H", "6h", 0.8787, 0.7574, 0.25]], "relaxed_in": "r²SCAN", "starting_structure": "a calculated one, made by putting other elements into a structure from the Materials Project or the Crystallography Open Database and relaxing it with the learned potential PET-OMat"}, "ground_state": {"method": "r²SCAN", "program": "dft", "energy_above_hull_meV_per_atom": 18, "band_gap_eV": 0.0, "magnetic_order": "antiferromagnetic", "kind_of_order_is_decided_in_this_method": false}, "notes_on_the_results": {"notes": ["The bands touch, cross or nearly do, so any gap is under 0.05 eV.", "The band edges aren't followed once the gap has closed, so how far the bands overlap or have crossed is unknown.", "The remaining notes are on the crystal's structure and ground state.", "The magnetic order is undecided, since the lowest states are too close to rank with confidence.", "The ground state's bands, in r²SCAN, touch or overlap only slightly, and that functional can close a real gap."]}, "run_times": {"this_property": ["HSE06 single point with band energies (20 atoms, 75 k-points, bands at 11 k-points, spin-polarised): 90 s on 16 vCPUs (AMD EPYC).", "PBEsol+U single point, 4 runs (20 atoms, 8 k-points, spin-polarised): 6 to 13 s each on 4 vCPUs (Intel Xeon), summing to 38 s.", "PBEsol+U search for the lowest filling of the orbitals (20 atoms, 8 k-points, spin-polarised, light settings): 1.8 min on 4 vCPUs (Intel Xeon).", "PBEsol+U single point, 2 runs (20 atoms, 8 k-points, spin-polarised): 8 to 10 s each on 4 vCPUs (Intel Xeon).", "HSE06 single point (20 atoms, 75 k-points, spin-polarised): 35 s on 16 vCPUs (AMD EPYC).", "Together these used 44 vCPU-minutes."]}}